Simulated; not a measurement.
{"formula": "BaRu4Si4", "space_group": "P4_2/n", "property": "relaxed structure and formation energy", "method": {"name": "r²SCAN", "program": "dft", "known_error": "On alloys and other crystals with few anions or none in our tests, it missed measured formation enthalpies by 0.05 eV per atom and volumes by 1.5% on average. Its competing phases and elements may have used any of our builds. Put on one zero, their energies agreed within 0.13 meV per atom in nine of ten, but about one magnetic run in fifty ended in another state."}, "notes": ["A learned potential took the relaxation's first steps, and DFT finished it. No distortion of lower symmetry was looked for, except any that an order of spins or orbitals brings, so the crystal may be unstable against one.", "The hull is built from a list of measured and predicted phases of these elements, in the same method. Most of those were relaxed by a learned potential and then loosely by DFT, which in a few left the potential's cell as it was.", "In our tests the cohesive energies of 22 transition metals missed by 0.4 eV per atom on average, and a compound carries its elements' errors in proportion.", "The states at the Fermi level are averaged over about 0.1 eV.", "The formation energy is relative to bcc Ba, hcp Ru and diamond Si.", "Our list of phases has no other structure of this formula, so none was compared."], "structure": {"origin_choice": 2, "cell": {"a": 8.193, "c": 4.578}, "sites": [["Ba", "2a", 0.25, 0.25, 0.25], ["Ru", "8g", 0.1179, 0.6254, 0.1643], ["Si", "8g", 0.0535, 0.9002, 0.1695]], "relaxed_in": "r²SCAN", "before_relaxation": {"source": "a calculated one from the Alexandria database", "space_group": "P4_2/n", "origin_choice": 2, "cell": {"a": 8.24, "c": 4.617}, "sites": [["Ba", "2a", 0.25, 0.25, 0.25], ["Ru", "8g", 0.1182, 0.6249, 0.164], ["Si", "8g", 0.0545, 0.9006, 0.1692]]}}, "values": {"formation_energy_eV_per_atom": -0.597, "energy_above_hull_meV_per_atom": 96, "cohesive_energy_eV_per_atom": 5.7, "band_gap_eV": 0.0, "states_at_fermi_level_per_eV_per_atom": 0.47, "unenhanced_sommerfeld_coefficient_mJ_per_K2_per_mol_of_atoms": 1.11, "density_g_per_cm3": 7.07, "volume_Å3_per_atom": 17.07, "magnetic_order": "none", "dimensions_of_bonding": 3, "is_polar": false, "nearest_neighbours_Å": {"Ru–Si": 2.31, "Ba–Ru": 3.28}, "neighbours": {"Ba": "8 Ru (4 at 3.28 and 4 at 3.70 Å) and 12 Si (4 at 3.31, 4 at 3.37 and 4 at 3.84 Å)", "Ru": "5 Si at 2.31 to 2.70 Å, 6 Ru (1 at 2.97, 4 at 3.11 and 1 at 3.20 Å) and 2 Ba at 3.28 and 3.70 Å", "Si": "5 Ru at 2.31 to 2.70 Å, 1 Si at 2.42 Å and 3 Ba (1 at 3.31, 1 at 3.37 and 1 at 3.84 Å) [5 more Si at 3.55 to 3.67 Å]"}, "lowest_mixture_of_other_formulas": [{"formula": "BaRu2Si2", "space_group": "Fddd", "share_of_atoms": 0.556, "formation_energy_eV_per_atom": -0.72, "structure_is_by_analogy": true}, {"formula": "RuSi", "space_group": "P2_13", "share_of_atoms": 0.444, "formation_energy_eV_per_atom": -0.66, "structure_is_from": "the Materials Project"}], "energy_above_that_mixture_meV_per_atom": 96}, "notes_on_the_results": {"notes": ["No lower state came from starting with parallel or opposed spins."]}, "run_times": {"relaxation_and_ground_state": ["The learned potential PET-MAD, first guess at the structure, which DFT may not use (18 atoms): 11 s on 4 vCPUs (AMD EPYC).", "r²SCAN single point, 3 runs (18 atoms): from 16 s (128 k-points, light settings) to 25 s (45 k-points, spin-polarised) on 4 vCPUs (Intel Xeon), summing to 59 s.", "r²SCAN single point, 10 runs: from 8 s to 28 s (both of those: 18 atoms, 108 k-points, spin-polarised, light settings) on 16 vCPUs (Intel Xeon), summing to 2.9 min.", "r²SCAN relaxation (18 atoms, 128 k-points, 6 steps): 14 s on 16 vCPUs (Intel Xeon).", "r²SCAN single point with band energies (18 atoms, 160 k-points, bands at 100 k-points): 36 s on 16 vCPUs (Intel Xeon).", "Together these used 64 vCPU-minutes."]}}